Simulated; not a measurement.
{"formula": "CsNiNpSe3", "space_group": "P2_1/m", "property": "electric field gradients and quadrupole couplings", "method": {"name": "r²SCAN+rVV10", "program": "our DFT code", "known_error": "In our tests on 74 crystals, none a known magnet or with a U, 83 quadrupole couplings lay typically 10% from the measured ones, but small ones can be far off, and in four salts with nearly degenerate d orbitals Fe's Mössbauer splittings were mostly 1.6 to 3 times too large."}, "notes": ["The gradients are for atoms at rest. Vzz is the tensor's principal value of largest size. A coupling is the size of eQVzz/h, for the isotope's tabulated quadrupole moment Q (Stone, IAEA, INDC(NDS)-0833, 2021). A site's number counts its element's sites in the structure's order.", "Spin–orbit coupling is left out, which can move the gradients at and beside Np. In our tests it moved some heavy elements' by next to nothing, and Bi's in Bi₂Se₃ by over half.", "The gradient at Ni is less sure than the known error says. In our repeats of gradients over 0.3 × 10²¹ V/m² that passed our other checks, our DFT code's and VASP's sizes differed by over a quarter at 17 of 48 sites of Ni and 12 of 44 of Ir, against 4% of all others.", "The gradients are those of the magnetic state, whose order, uneven filling of the orbitals or slight distortion can give a site a gradient or an asymmetry that the structure's symmetry forbids. Where it makes a site's atoms differ, the largest is given. An NQR line leaves out the hyperfine field of that order, which would split it.", "The remaining notes are on the crystal's structure and ground state.", "A partly filled 5f shell has several states in r²SCAN, and a calculation can end in one that is up to 0.1 eV per atom above the lowest, with another gap and another ranking of the magnetic orders.", "The ground state's moments on neptunium are the spins alone, without the orbital moments that spin–orbit coupling brings. The real moments on neptunium, and their order, may be quite different, or they may vanish.", "r²SCAN puts the filled 5f levels of neptunium too high and the empty ones too low, which can close a gap.", "Without a U, r²SCAN+rVV10 can turn an insulating sulfide or selenide with moments into a metal, as r²SCAN did GaV₄S₈ in our tests, though most such metals had no gap in HSE06 either.", "r²SCAN+rVV10 can give a metal moments that are too large, or that the real one lacks, and can choose the wrong order."], "caution": "Some of these results are doubtful; see the notes after them.", "structure": {"cell": {"a": 9.76, "b": 4.111, "c": 9.807, "beta": 111.36}, "sites": [["Cs", "2e", 0.2057, 0.25, 0.2426], ["Ni", "2e", 0.0782, 0.25, 0.5904], ["Np", "2e", 0.6758, 0.25, 0.1552], ["Se", "2e", 0.1232, 0.25, 0.8497], ["Se", "2e", 0.5307, 0.25, 0.8392], ["Se", "2e", 0.8195, 0.25, 0.4639]], "relaxed_in": "r²SCAN+rVV10", "starting_structure": "a calculated one from the Alexandria database"}, "values": {"sites": {"Cs": {"Vzz_1e21_V_per_m2": -7.06, "asymmetry": 0.62, "Vzz_axis": "at 36° to its shortest bond (to Se)", "isotope": "133Cs", "quadrupole_coupling_size_MHz": 0.586, "highest_NQR_line_MHz": 0.12}, "Ni": {"Vzz_1e21_V_per_m2": 4.02, "asymmetry": 0.96, "isotope": "61Ni", "quadrupole_coupling_size_MHz": 15.7, "highest_NQR_line_MHz": 9.0}, "Np": {"Vzz_1e21_V_per_m2": null}, "Se1": {"Vzz_1e21_V_per_m2": 12.5, "asymmetry": 0.07}, "Se2": {"Vzz_1e21_V_per_m2": -0.79, "asymmetry": 0.17}, "Se3": {"Vzz_1e21_V_per_m2": -9.0, "asymmetry": 0.27}}}, "ground_state": {"method": "r²SCAN+rVV10", "program": "our DFT code", "energy_above_hull_meV_per_atom": 17, "magnetic_order": "antiferromagnetic", "kind_of_order_is_decided_in_this_method": false}, "notes_on_the_results": {"notes": ["In 10²¹ V/m², Vzz comes out as +7.56 (asymmetry 0.22) at Np. That isn't given as a value, since the f shell may be partly filled, and this calculation can't be relied on for which of its orbitals are filled.", "At Ni, Se1, Se2 and Se3, a coarser mesh of k-points may change the gradient by up to a quarter, or by 0.04 × 10²¹ V/m² where it is small.", "Where the asymmetry is near 1, Vzz's sign and axis say little.", "The remaining notes are on the crystal's structure and ground state.", "The magnetic order is undecided, since the lowest states are too close to rank with confidence."]}, "run_times": {"this_property": ["Our DFT code, r²SCAN+rVV10 single point with electric field gradients, 2 runs (24 atoms, spin-polarised): 13 min (140 k-points) and 33 min (260 k-points) on 32 vCPUs (Intel Xeon)."]}}